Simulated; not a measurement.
{"formula": "Ac4N2Te2S", "space_group": "C2/m", "property": "electric field gradients and quadrupole couplings", "method": {"name": "r²SCAN+rVV10", "program": "dft", "known_error": "In our tests on 74 crystals, 83 quadrupole couplings of various elements lay typically 10% from the measured ones, and within 25% four times in five, though small ones can be far off."}, "notes": ["The gradients are for atoms at rest. Vzz is the tensor's principal value of largest size. A coupling is the size of eQVzz/h, for the isotope's tabulated quadrupole moment Q (Stone, IAEA, INDC(NDS)-0833, 2021). A site's number counts its element's sites in the structure's order.", "Spin–orbit coupling is left out, which can move the gradients at and beside Te. In our tests it moved some heavy elements' by next to nothing, and Bi's in Bi₂Se₃ by over half.", "We haven't compared a gradient at Ac1 and Ac2 with measurement, so the known error doesn't cover it.", "The remaining notes are on the crystal's structure and ground state.", "Without spin–orbit coupling, a narrow gap in r²SCAN+rVV10 of a compound of Sb, Te, Hg or Tl can be too wide as well as too narrow."], "caution": "Some of these results are doubtful; see the notes after them.", "values": {"sites": {"Ac1": {"Vzz_1e21_V_per_m2": 18.6, "asymmetry": 0.81}, "Ac2": {"Vzz_1e21_V_per_m2": -16.1, "asymmetry": 0.72}, "N": {"Vzz_1e21_V_per_m2": -1.61, "asymmetry": 0.64, "Vzz_axis": "towards a neighbouring Ac", "isotope": "14N", "quadrupole_coupling_size_MHz": 0.798, "highest_NQR_line_MHz": 0.727}, "Te": {"Vzz_1e21_V_per_m2": -2.12, "asymmetry": 0.55}, "S": {"Vzz_1e21_V_per_m2": -1.74, "asymmetry": 0.47, "isotope": "33S", "quadrupole_coupling_size_MHz": 2.92, "highest_NQR_line_MHz": 1.52}}}, "structure": {"cell": {"a": 16.313, "b": 4.311, "c": 7.91, "beta": 109.28}, "sites": [["Ac", "4i", 0.2108, 0, 0.1595], ["Ac", "4i", 0.465, 0, 0.2358], ["N", "4i", 0.3282, 0, 0.0193], ["Te", "4i", 0.1301, 0, 0.5362], ["S", "2a", 0, 0, 0]], "relaxed_in": "r²SCAN+rVV10", "starting_structure": "a calculated one from the Alexandria database"}, "ground_state": {"method": "r²SCAN+rVV10", "program": "dft", "energy_above_hull_meV_per_atom": 0, "magnetic_order": "none"}, "notes_on_the_results": {"notes": ["By Löwdin's projections, N's p orbital along the axis of Vzz holds 1.37 electrons, and the two across it 1.33 each on average. These counts move charge from anions to cations, so they compare only between sites with like neighbours, and to about 0.03 electron. In our tests an imbalance of under 0.2 electron followed the gradient poorly.", "Where the asymmetry is near 1, Vzz's sign and axis say little."]}, "run_times": {"this_property": ["r²SCAN+rVV10 single point with electric field gradients (9 atoms, 160 k-points): 45 s on 4 vCPUs (Intel Xeon).", "r²SCAN+rVV10 single point (9 atoms, 160 k-points): 67 s on 4 vCPUs (Intel Xeon).", "Together these used 7.5 vCPU-minutes."]}}